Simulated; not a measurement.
{"formula": "Cu2CdSnTeSe3", "space_group": "Cm", "property": "point defect", "of": {"defect": "Sn vacancy"}, "method": {"name": "HSE06 supercell at one k-point, with the atoms held where r²SCAN+rVV10 left them after a search in PBEsol, and corrected for its size", "program": "VASP 6.6.1, with our DFT code for the band gap and the permittivities, and pydefect 0.10.1 for the correction", "known_error": "This sort of defect wasn't checked systematically, but donors' levels deeper than 0.1 eV were 0.3 eV from measured ones on average, and anion vacancies' 0.5 eV; those tests had no host whose gap r²SCAN closes."}, "notes": ["The remaining notes are on the crystal's structure and ground state.", "r²SCAN+rVV10 puts Cu's and Ag's filled d levels too high, so such a compound's gap is typically 0.6 to 1.1 eV too narrow, and can close."], "caution": "Some of these results are doubtful; see the notes after them.", "values": {"host_band_gap_eV": 0.6}, "structure": {"cell": {"a": 8.385, "b": 8.365, "c": 7.141, "beta": 125.45}, "sites": [["Cu", "4b", 0, 0.237, 0], ["Cd", "2a", 0.4948, 0, 0.4763], ["Sn", "2a", 0.98, 0, 0.4839], ["Te", "2a", 0.383, 0, 0.777], ["Se", "2a", 0.8825, 0, 0.7668], ["Se", "4b", 0.352, 0.257, 0.2074]], "relaxed_in": "r²SCAN+rVV10", "starting_structure": "a calculated one from the Open Quantum Materials Database"}, "ground_state": {"method": "r²SCAN+rVV10", "program": "our DFT code", "energy_above_hull_meV_per_atom": 21, "magnetic_order": "none"}, "repeats": [{"of": "the study of a defect in HSE06", "report": ["Where the record gives no value, any figure that this repeat has for it isn't a value either.", "Our DFT code repeated one HSE06 run for each charge that counts, on the structure that was picked from VASP's runs, with its own PAW files. Counting from the valence-band top, it has (+2/+1) at 0.28 eV (0.28 eV); (+1/−1) unsettled at 0.46 eV (unsettled at 0.48 eV). VASP's values are in brackets. The gap, the step from the supercell's k-point to the true valence-band top and the permittivity weren't repeated. Our DFT code's orbitals weren't examined, so VASP's runs decide which states count.", "These further numbers aren't settled. By our DFT code's own states, at +2, +1, 0, −1 and −2, (+1/0) lies 0.03 eV inside the conduction band.", "The repeat doesn't remove any doubt that the notes give."], "run_times": {"this_calculation": ["Our DFT code, HSE06 single point, 6 runs (1 k-point): from 76 s (47 atoms, charged cell) to 3.2 min (47 atoms, spin-polarised, charged cell) on 16 vCPUs (AMD EPYC), summing to 13 min.", "pydefect, finite-size charge corrections, 4 runs: 2 s each on 4 vCPUs (AMD EPYC), summing to 8 s.", "Our DFT code, r²SCAN+rVV10 single point with band energies (8 atoms, 100 k-points, bands at 26 k-points): 22 s on 4 vCPUs (AMD EPYC).", "Together these used 3.5 vCPU-hours."]}}], "notes_on_the_results": {"notes": ["Charges from +2 to −4 were calculated, in a supercell of 48 atoms whose images lie 11.0 Å apart. There, at one mean-value k-point, away from Γ, VASP relaxed 44 defect structures with PBEsol, and then, with r²SCAN+rVV10, the best at each charge that the defect held. A relaxation stops, often at its first step in the second functional, once it is predicted to gain under 4 meV more in the first or 8 meV in the second, and that gain is counted. One that runs out of steps may have up to 50 meV left. The size correction (after Kumagai and Oba) uses a static permittivity of 13.0 to 13.8 by axis, from our DFT code's perturbation theory with r²SCAN. That functional gives this crystal next to no gap, so the permittivity is a rough one, from a coarse k-mesh that avoids the points of high symmetry.", "VASP then ran HSE06 on five of the defect's structures and on the perfect cell, with the atoms held. Those are the states that were stable in r²SCAN or might become so, and the hybrid hasn't tested any other charge. The valence-band top is the perfect cell's highest level, moved by r²SCAN's step from its k-point to the true top, and the gap of 0.6 eV is HSE06's by our DFT code. Spin–orbit coupling is left out, and may narrow that gap by up to a few tenths of an eV.", "As the Fermi level rises through the gap, the defect's charge seems to go from +2 to +1, then −1. (+2/+1) lies 0.28 eV above the valence-band top and 0.32 eV below the conduction-band bottom. (+1/−1) isn't settled: at a charge of 0, a further electron may well be held like the one before it, but this method can't show by how much. Whatever that state's energy, the charges +1 and −1 cross 0.48 eV above the valence-band top and 0.12 eV below the conduction-band bottom, so the donor level is at least that deep. The charge of −1 may not be stable at all, since the state at a charge of 0 may lie lower.", "Counting from the valence-band top, the study from r²SCAN+rVV10's energies, in the same gap, has (+2/−1) unsettled at 0.24 eV; (−1/−2) at 0.56 eV. Not all of that study's levels are settled.", "At a charge of −1, with one unpaired electron and 40% of the atoms' spin on one Se and one Cu, one Se atom nearby moves 1.0 Å towards the site, and then has 1 Cu at 2.36 Å, 1 Cd at 2.63 Å and 1 Te at 2.72 Å. At a charge of +1, with one unpaired electron and 74% of the atoms' spin on one Te and three Se, one Te atom nearby moves 2.7 Å, into the empty site, and then has 3 Se at 2.72 Å. At a charge of +2, one Te atom nearby moves 2.5 Å, into the empty site, and then has 3 Se at 2.66 Å.", "At a charge of −2 or above, the vacancy's holes can bond the anions around it in many ways. So further starting structures brought those anions together, or moved one towards the empty site. The most promising new structures, if any, were also relaxed in r²SCAN+rVV10, and count where it finds them clearly lower. A still lower one isn't ruled out. That near the valence-band top, and at so high a charge, (+2/+1) may not lie in the gap at all, given the error of the correction for the cell's size.", "These further numbers aren't settled. By HSE06's own states, at +2, +1, 0, −1 and −2, (+1/0) lies 0.05 eV inside the conduction band.", "At a charge of +1 and +2 it has in effect become Te on Sn's site beside a vacancy of Te. No barrier to that change was calculated, so a plain vacancy may persist, with other levels. Only the nearest neighbours are listed, so longer bonds may be left out.", "In r²SCAN+rVV10 the crystal's bands meet or nearly do, so its step to the valence-band top is rough."]}, "run_times": {"this_property": ["Our DFT code, r²SCAN single point (8 atoms, 48 k-points): 13 s on 4 vCPUs (AMD EPYC).", "Our DFT code, r²SCAN single point (8 atoms, 420 k-points): 29 s on 16 vCPUs (AMD EPYC).", "Our DFT code, r²SCAN single point with band energies (8 atoms, 245 k-points, bands at 334 k-points): 28 s on 16 vCPUs (AMD EPYC).", "Our DFT code, r²SCAN single point with band energies, 3 runs (8 atoms): from 28 s (100 k-points, bands at 4 k-points) to 79 s (245 k-points, bands at 5 k-points) on 4 vCPUs, summing to 2.7 min.", "Our DFT code, HSE06 single point with band energies, 2 runs (8 atoms, 75 k-points): 2.2 min (bands at 3 k-points) and 2.6 min (bands at 5 k-points) on 16 vCPUs (AMD EPYC).", "Our DFT code, HSE06 single point (8 atoms, 75 k-points): 1.7 min on 16 vCPUs (AMD EPYC).", "Our DFT code, r²SCAN DFPT permittivity and Born charges with their ground state (8 atoms, 45 k-points): 8.8 min on 4 vCPUs (Intel Xeon 6975P-C).", "Our DFT code, r²SCAN DFPT Γ-point phonons with their ground state (8 atoms, 45 k-points): 36 min on 4 vCPUs (AMD EPYC 9R45).", "pydefect, finite-size charge corrections, 43 runs: 1 to 3 s each on 4 vCPUs, summing to 1.8 min.", "Its runs, timed or not, include those on the perfect crystal, and the semilocal search for the defect's structures."]}}